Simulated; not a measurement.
{"formula": "Gd6CoCl10", "space_group": "P-1", "property": "magnetic ground state among collinear orders", "method": {"name": "r²SCAN+rVV10", "program": "dft", "known_error": "On insulators without a U in our tests, it told rightly whether a magnet has a net moment or is an antiferromagnet in 124 of 135, missed measured ordered moments by 0.4 μB on average, and gave an order to 9 of 22 that really have none. Its competing phases and elements may have used one too. Put on one zero, their energies agreed within 0.13 meV per atom in nine of ten, but about one magnetic run in fifty ended in another state."}, "notes": ["The moments are spins alone, and a site's is that within a sphere whose radius is about 0.4 of its atom's shortest bond.", "A label such as Gd1 counts that element's sites, in the structure's order.", "Without a U, the gap in r²SCAN+rVV10 of a compound with moments on an open d shell can be several times too narrow."], "caution": "Some of these results are doubtful; see the notes after them.", "structure": {"cell": {"a": 7.076, "b": 8.819, "c": 8.661, "alpha": 110.09, "beta": 107.58, "gamma": 97.09}, "sites": [["Gd", "2i", 0.021, 0.9005, 0.6974], ["Gd", "2i", 0.1368, 0.7488, 0.0515], ["Gd", "2i", 0.3799, 0.1977, 0.1541], ["Co", "1a", 0, 0, 0], ["Cl", "2i", 0.0935, 0.8308, 0.3735], ["Cl", "2i", 0.1926, 0.6392, 0.7313], ["Cl", "2i", 0.2557, 0.4576, 0.0806], ["Cl", "2i", 0.3733, 0.2831, 0.4789], ["Cl", "2i", 0.4439, 0.0783, 0.8234]], "relaxed_in": "r²SCAN+rVV10", "starting_structure": "a calculated one from the Materials Project"}, "values": {"magnetic_order": "antiferromagnetic", "kind_of_order_is_decided_in_this_method": true, "net_moment_μB_per_formula_unit": 0.0, "site_moments_μB": {"Gd1": [7.0, -7.0], "Gd2": [7.02, -7.02], "Gd3": [7.02, -7.02], "Co": [0.82, -0.82]}, "list_of_orders": [{"order": "the ground state's order (spins opposed in all of the Co–Co pairs at 7.08 Å, none of the Gd1–Gd3 pairs at 3.58 Å, all of the Gd2–Gd2 pairs at 4.24 Å, all of the Gd1–Gd1 pairs at 4.30 Å and all of the Co–Gd1 pairs at 2.52 Å)", "energy_meV_per_magnetic_atom": -2.3}, {"order": "spins opposed in all of the Co–Co pairs at 7.08 Å, none of the Gd1–Gd3 pairs at 3.58 Å, all of the Gd2–Gd2 pairs at 4.24 Å, none of the Gd1–Gd1 pairs at 4.30 Å and all of the Co–Gd1 pairs at 2.52 Å", "energy_meV_per_magnetic_atom": -1.9}, {"order": "spins opposed in all of the Co–Co pairs at 7.08 Å, none of the Gd1–Gd3 pairs at 3.58 Å, none of the Gd2–Gd2 pairs at 4.24 Å, all of the Gd1–Gd1 pairs at 4.30 Å and all of the Co–Gd1 pairs at 2.52 Å", "energy_meV_per_magnetic_atom": -1.8}, {"order": "Co opposed to Gd (spins opposed in none of the Co–Co pairs at 7.08 Å, none of the Gd1–Gd3 pairs at 3.58 Å, none of the Gd2–Gd2 pairs at 4.24 Å, none of the Gd1–Gd1 pairs at 4.30 Å and all of the Co–Gd1 pairs at 2.52 Å)", "energy_meV_per_magnetic_atom": 0}]}, "ground_state": {"method": "r²SCAN+rVV10", "program": "dft", "energy_above_hull_meV_per_atom": 0}, "notes_on_the_results": {"notes": ["By their coarse meshes of k-points, the list's energies can be several meV off.", "Co spins are opposed in all of the Co–Co pairs at 7.08 Å and in all at 8.66 Å. Gd spins are parallel out to 3.79 Å, and opposed in all of the Gd2–Gd2 pairs at 4.24 Å and in all of the Gd1–Gd1 pairs at 4.30 Å.", "This is the lowest state found from 50 collinear starts. The list's distances and energies, per Gd or Co atom, are from rougher runs with fewer k-points, on the structure relaxed from parallel spins. With the full k-points, and relaxed only where that promised a gain, this state lies 2.3 meV per Gd or Co atom below the state that parallel spins led to. Relaxing this order promised next to no gain, so its structure is the one to which the parallel start relaxed. Some spins of a parallel start turned over by themselves, so there is no relaxed parallel state to compare with. The list leaves out further states, from −1.3 up."]}}